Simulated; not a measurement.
{"series": "Al(CH3)ClI* → Al(CH3)Cl* + I*, on the clean faces of conductors", "what_changes": "the face", "about": "These values are gathered from the members' own records, and the series may have further members that aren't given here. A pair of members is compared in the methods that have both. The methods disagree on it if two put it in opposite orders, each by more than any stated margin, and it's otherwise too close to tell if one is within that margin. Signs are counted likewise. A percentage is null where the mean size is within the margin. Agreement between methods doesn't show that they're right.", "quantities": [{"quantity": "the reaction's energy, in eV", "methods_and_checks": ["Plane-wave PAW DFT. rev-vdW-DF2 made the structures and vibrations, from starts that learned potentials proposed, and r²SCAN+rVV10, optB88-vdW and RPBE are single points on those structures. optB88-vdW is close kin to rev-vdW-DF2, so their agreement shows little, and RPBE has no dispersion, so it binds large fragments too weakly. A star marks what is adsorbed. Each fragment is alone in its cell on a clean face, where a film that grows is crowded and rough. Energies are electronic, with no zero-point energy unless they say so. Against 9 binding energies of H, O and small molecules on Ru, Rh and Ir, derived from measurements, the mean absolute error was 0.33 eV (29% of the mean size) in rev-vdW-DF2, 0.49 (43%) in r²SCAN+rVV10, 0.33 (29%) in optB88-vdW and 0.29 (25%) in RPBE. In rev-vdW-DF2, all of them were too strong. RPBE's error is mostly that of NH₃ and two alkanes, which it binds too weakly or not at all. In rev-vdW-DF2, 7 differences between them of over 0.2 eV (0.61 on average) were 25% off, and 100% had the right sign. So rev-vdW-DF2 missed our pass mark (0.2 eV and 25%, with differences under 50% off and 85% right in sign). Trends between faces are barely tested. No measured case had a halogen, a precursor or a large ligand, or was on Mo or a compound. In all 26 whole reactions that were checked against tabulated enthalpies (of metal halides, carbonyls and RuO₄), all four methods put the way from the gaseous precursor to the film too far uphill, by a mean 1.6 to 1.9 eV a molecule (47% to 57% of the mean size). Their spread doesn't show this error, and how it's shared among the steps is unknown."], "members": [{"member": "Al₃Sc(111)", "rev-vdW-DF2": -0.15, "r²SCAN+rVV10": -0.18, "optB88-vdW": -0.13, "RPBE": -0.19}, {"member": "Al₃Ta(110)", "rev-vdW-DF2": 0.29, "r²SCAN+rVV10": 0.34, "optB88-vdW": 0.3, "RPBE": 0.18}, {"member": "Al₃Ti(110)", "rev-vdW-DF2": 0.05, "r²SCAN+rVV10": 0.04, "optB88-vdW": 0.06, "RPBE": -0.03}, {"member": "D0₂₃-ZrAl₃(110)", "rev-vdW-DF2": -0.18, "r²SCAN+rVV10": -0.19, "optB88-vdW": -0.16, "RPBE": -0.28}, {"member": "γ-TiAl(110)", "rev-vdW-DF2": 0.02, "r²SCAN+rVV10": 0.04, "optB88-vdW": 0.04, "RPBE": -0.03}, {"member": "η₂-CuAl(001)", "rev-vdW-DF2": 0.05, "r²SCAN+rVV10": 0.23, "optB88-vdW": 0.01, "RPBE": 0.08}, {"member": "θ-CuAl₂(001)", "rev-vdW-DF2": 0.06, "r²SCAN+rVV10": -0.09, "optB88-vdW": 0.07, "RPBE": 0.07}, {"member": "θ-CuAl₂(101)", "rev-vdW-DF2": -0.09, "r²SCAN+rVV10": -0.13, "optB88-vdW": -0.07, "RPBE": -0.12}], "agreement": {"margin": 0.05, "all methods but RPBE": {"on_each_member's_sign": {"agree": 4, "disagree": 1, "too_close_to_tell": 3}, "on_each_pair's_order": {"agree": 19, "disagree": 1, "too_close_to_tell": 8}}, "all methods": {"on_each_member's_sign": {"agree": 4, "disagree": 1, "too_close_to_tell": 3}, "on_each_pair's_order": {"agree": 19, "disagree": 3, "too_close_to_tell": 6}}, "r²SCAN+rVV10 against rev-vdW-DF2": {"on_each_member's_sign": {"agree": 4, "disagree": 1, "too_close_to_tell": 3}, "on_each_pair's_order": {"agree": 19, "disagree": 0, "too_close_to_tell": 9}, "mean_difference": 0.00125, "mean_absolute_difference_as_percent_of_the_mean_size": 55.1, "mean_absolute_difference_in_changes_between_members_as_percent_of_their_mean_size": 60.8}, "optB88-vdW against rev-vdW-DF2": {"on_each_member's_sign": {"agree": 5, "disagree": 0, "too_close_to_tell": 3}, "on_each_pair's_order": {"agree": 21, "disagree": 0, "too_close_to_tell": 7}, "mean_difference": 0.00875, "mean_absolute_difference_as_percent_of_the_mean_size": 16.9, "mean_absolute_difference_in_changes_between_members_as_percent_of_their_mean_size": 10.6}, "RPBE against rev-vdW-DF2": {"on_each_member's_sign": {"agree": 5, "disagree": 0, "too_close_to_tell": 3}, "on_each_pair's_order": {"agree": 21, "disagree": 0, "too_close_to_tell": 7}, "mean_difference": -0.0462, "mean_absolute_difference_as_percent_of_the_mean_size": 50.6, "mean_absolute_difference_in_changes_between_members_as_percent_of_their_mean_size": 35.3}}}, {"quantity": "the barrier, as the rise from the reactants to the highest of them, the top and the products, in eV", "methods_and_checks": ["Plane-wave PAW DFT. rev-vdW-DF2 made the structures and vibrations, from starts that learned potentials proposed, and r²SCAN+rVV10, optB88-vdW and RPBE are single points on those structures. optB88-vdW is close kin to rev-vdW-DF2, so their agreement shows little, and RPBE has no dispersion, so it binds large fragments too weakly. A star marks what is adsorbed. Each fragment is alone in its cell on a clean face, where a film that grows is crowded and rough. Energies are electronic, with no zero-point energy unless they say so. Against 15 barriers of small molecules on Ru, Rh, Ir and NiAl, derived from measurements (three are those of functionals that match molecular beams, one of them RPBE), the mean absolute error was 0.41 eV (46% of the mean size) in rev-vdW-DF2, 0.50 (55%) in r²SCAN+rVV10, 0.35 (39%) in optB88-vdW and 0.16 (18%) in RPBE. On average rev-vdW-DF2 put the 7 from the gas 0.56 eV (77%) too low, the 5 splittings on the surface 0.29 eV (31%) too low and the 3 recombinations 0.28 eV (22%) too high. In rev-vdW-DF2, 29 differences between them of over 0.2 eV (0.87 on average) were 58% off, and 86% had the right sign. So rev-vdW-DF2 missed our pass mark (0.2 eV and 25%, with differences under 50% off and 85% right in sign). RPBE met it. Trends between faces are barely tested. No measured case had a halogen, a precursor or a large ligand, or was on Mo or a silicide. In all 26 whole reactions that were checked against tabulated enthalpies (of metal halides, carbonyls and RuO₄), all four methods put the way from the gaseous precursor to the film too far uphill, by a mean 1.6 to 1.9 eV a molecule (47% to 57% of the mean size). Their spread doesn't show this error, and how it's shared among the steps is unknown."], "members": [{"member": "Al₃Sc(111)", "rev-vdW-DF2": 0.07, "r²SCAN+rVV10": 0.09, "optB88-vdW": 0.08, "RPBE": 0.09}, {"member": "Al₃Ta(110)", "rev-vdW-DF2": 0.35, "r²SCAN+rVV10": 0.4, "optB88-vdW": 0.33, "RPBE": 0.27}, {"member": "Al₃Ti(110)", "rev-vdW-DF2": 0.05, "r²SCAN+rVV10": 0.04, "optB88-vdW": 0.06, "RPBE": 0.03}, {"member": "D0₂₃-ZrAl₃(110)", "note": "On the lowest proposed path DFT found no saddle, and its start relaxed straight to the products.", "rev-vdW-DF2": 0.0, "r²SCAN+rVV10": 0.0, "optB88-vdW": 0.0, "RPBE": 0.0}, {"member": "γ-TiAl(110)", "rev-vdW-DF2": 0.02, "r²SCAN+rVV10": 0.04, "optB88-vdW": 0.04, "RPBE": 0.04}, {"member": "η₂-CuAl(001)", "rev-vdW-DF2": 0.42, "r²SCAN+rVV10": 0.54, "optB88-vdW": 0.41, "RPBE": 0.53}, {"member": "θ-CuAl₂(001)", "rev-vdW-DF2": 0.19, "r²SCAN+rVV10": 0.21, "optB88-vdW": 0.2, "RPBE": 0.19}, {"member": "θ-CuAl₂(101)", "rev-vdW-DF2": 0.14, "r²SCAN+rVV10": 0.12, "optB88-vdW": 0.15, "RPBE": 0.12}], "agreement": {"margin": 0.05, "all methods but RPBE": {"on_each_member's_sign": {"agree": 5, "disagree": 0, "too_close_to_tell": 3}, "on_each_pair's_order": {"agree": 21, "disagree": 0, "too_close_to_tell": 7}}, "all methods": {"on_each_member's_sign": {"agree": 5, "disagree": 0, "too_close_to_tell": 3}, "on_each_pair's_order": {"agree": 21, "disagree": 0, "too_close_to_tell": 7}}, "r²SCAN+rVV10 against rev-vdW-DF2": {"on_each_member's_sign": {"agree": 5, "disagree": 0, "too_close_to_tell": 3}, "on_each_pair's_order": {"agree": 21, "disagree": 0, "too_close_to_tell": 7}, "mean_difference": 0.025, "mean_absolute_difference_as_percent_of_the_mean_size": 21.0, "mean_absolute_difference_in_changes_between_members_as_percent_of_their_mean_size": 26.4}, "optB88-vdW against rev-vdW-DF2": {"on_each_member's_sign": {"agree": 5, "disagree": 0, "too_close_to_tell": 3}, "on_each_pair's_order": {"agree": 22, "disagree": 0, "too_close_to_tell": 6}, "mean_difference": 0.00375, "mean_absolute_difference_as_percent_of_the_mean_size": 7.3, "mean_absolute_difference_in_changes_between_members_as_percent_of_their_mean_size": 8.1}, "RPBE against rev-vdW-DF2": {"on_each_member's_sign": {"agree": 5, "disagree": 0, "too_close_to_tell": 3}, "on_each_pair's_order": {"agree": 21, "disagree": 0, "too_close_to_tell": 7}, "mean_difference": 0.00375, "mean_absolute_difference_as_percent_of_the_mean_size": 21.8, "mean_absolute_difference_in_changes_between_members_as_percent_of_their_mean_size": 32.5}}}]}